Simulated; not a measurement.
{"formula": "Ac6UO12", "space_group": "R-3", "property": "orbital make-up of the electronic states", "method": {"name": "r²SCAN, with Löwdin's projections of the states", "program": "our DFT code", "known_error": "In our tests on 61 crystals, our DFT code and VASP agreed within 0.05 eV on a centre and 1 point on a share nine times in ten, but another choice of orbitals often changes a share by 10 to 60% of itself, and typically moves a centre by 0.1 eV, or by 0.3 for an early metal's d and 0.7 for a metal's p."}, "notes": ["Our DFT code projects the states on free atoms' orbitals, made orthogonal by Löwdin's method, and our own script averages over energy, so counts and shares are approximate.", "A shell's centre is the mean energy of the middle 80% of its filled states, over all its element's atoms, and its marks are the means around their 10% and 90% points. Its count includes its share of the bonds, so a formally empty shell has one too.", "What a shell has below the lowest energy that is counted, as in the 2s bands of N, O and F, is left out, so its count can be short.", "Energies are from the valence-band top, and states are counted down to −12 eV. A shell may have gaps between its marks, so its centre is a mean and needn't be a level. Weight in a distant band can pull a mark far out, and the centre too.", "In reality the 5f states of U are much changed by spin–orbit coupling and by correlation, which are left out, so their figures are only a rough guide.", "The shares of the highest filled and the lowest empty state are means over any states that are degenerate with them. Those within 0.3 eV can differ, since a flatter band nearby can outweigh that state.", "The rest of the states lies in shells that aren't named, such as most elements' outer s, or in no orbital, as between the atoms. Most metals' empty p shells aren't projected on, so their neighbours' counts and shares take in part of that weight.", "The d shells of Ac and U are wide enough to take in part of the neighbours' states, so their weight in the filled states can be too high.", "The f shell of Ac is empty in the free atom, so its count is mixed in from other states, and its weight in the filled states depends much on the projection.", "The remaining notes are on the crystal's structure and ground state.", "Where empty 5f levels set the gap, that in r²SCAN can be far narrower than a hybrid functional's, and we haven't tested it against measurement.", "With spin–orbit coupling a gap in r²SCAN is usually too narrow, so it needn't be nearer the real one than the gap without."], "values": {"filled_shells": {"Ac 6d": {"electrons_per_atom": 1.1, "centre_eV": -1.74, "lower_mark_eV": -3.2, "upper_mark_eV": -0.6}, "Ac 5f": {"electrons_per_atom": 0.4, "centre_eV": -1.13, "lower_mark_eV": -4.5, "upper_mark_eV": -0.1}, "U 6d": {"electrons_per_atom": 1.7, "centre_eV": -3.05, "lower_mark_eV": -3.3, "upper_mark_eV": -2.2}, "U 5f": {"electrons_per_atom": 2.4, "centre_eV": -1.8, "lower_mark_eV": -2.5, "upper_mark_eV": -0.7}, "O 2p": {"electrons_per_atom": 4.7, "centre_eV": -1.46, "lower_mark_eV": -3.0, "upper_mark_eV": -0.3}}, "shares_within_0.3_eV_of_the_valence_band_top_percent": {"O 2p": 83, "Ac 5f": 6, "Ac 6d": 4, "the rest": 7}, "shares_within_0.3_eV_of_the_conduction_band_bottom_percent": {"U 5f": 98, "Ac 6d": 1, "O 2p": 1}, "shares_of_the_highest_filled_state_percent": {"O 2p": 84, "Ac 5f": 7, "Ac 6d": 2, "the rest": 7}, "shares_of_the_lowest_empty_state_percent": {"U 5f": 98, "Ac 6d": 1, "the rest": 1}}, "structure": {"cell": {"a": 10.814, "c": 10.315}, "sites": [["Ac", "18f", 0.0455, 0.2533, 0.6486], ["U", "3a", 0, 0, 0], ["O", "18f", 0.0376, 0.2269, 0.4041], ["O", "18f", 0.0403, 0.1842, 0.8957]], "relaxed_in": "r²SCAN", "starting_structure": "a calculated one from the Alexandria database"}, "ground_state": {"method": "r²SCAN", "program": "our DFT code", "energy_above_hull_meV_per_atom": 0, "magnetic_order": "none"}, "run_times": {"this_property": ["Our DFT code, r²SCAN single point with density of states (19 atoms, 4×4×4 k-mesh, 8×8×8 k-mesh for the density of states): 84 s on 16 vCPUs (Intel Xeon)."]}}